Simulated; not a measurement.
{"formula": "Cs2AgCuCl4", "space_group": "Fddd", "property": "orbital make-up of the electronic states", "method": {"name": "r²SCAN+rVV10, with Löwdin's projections of the states", "program": "our DFT code", "known_error": "In our tests on 61 crystals, our DFT code and VASP agreed within 0.05 eV on a centre and 1 point on a share nine times in ten, but another choice of orbitals often changes a share by 10 to 60% of itself, and typically moves a centre by 0.1 eV, or by 0.3 for an early metal's d and 0.7 for a metal's p."}, "notes": ["Our DFT code projects the states on free atoms' orbitals, made orthogonal by Löwdin's method, and our own script averages over energy, so counts and shares are approximate.", "A shell's centre is the mean energy of the middle 80% of its filled states, over all its element's atoms, and its marks are the means around their 10% and 90% points. Its count includes its share of the bonds, so a formally empty shell has one too.", "Energies are from the valence-band top, and states are counted down to −12 eV, or −17 for Cs 5p and Cl 3p. A shell may have gaps between its marks, so its centre is a mean and needn't be a level. Weight in a distant band can pull a mark far out, and the centre too.", "The shares of the highest filled and the lowest empty state are means over any states that are degenerate with them. Those within 0.3 eV can differ, since a flatter band nearby can outweigh that state.", "The empty d shell of Cs isn't projected on, so the other atoms' shares take in part of that weight.", "These states are calculated without spin–orbit coupling, which would split Cs 5p.", "The remaining notes are on the crystal's structure and ground state.", "r²SCAN binds monovalent Cu in halides too weakly against divalent Cu and the metal, by 0.3 to 0.5 eV for each Cu atom in our tests against measurement. So it makes the real CuCl, CuBr and CuI unstable, and halides with less Cu too stable.", "r²SCAN+rVV10 puts Cu's and Ag's filled d levels too high, so such a compound's gap is typically 1 to 2 eV too narrow, and can close."], "caution": "Some of these results are doubtful; see the notes after them.", "values": {"filled_shells": {"Cs 5p": {"electrons_per_atom": 6.0, "centre_eV": -8.4, "lower_mark_eV": -8.6, "upper_mark_eV": -8.1}, "Ag 4d": {"electrons_per_atom": 9.9, "centre_eV": -3.21, "lower_mark_eV": -4.7, "upper_mark_eV": -1.8}, "Cu 3d": {"electrons_per_atom": 9.9, "centre_eV": -0.49, "lower_mark_eV": -2.8, "upper_mark_eV": -0.1}, "Cl 3p": {"electrons_per_atom": 5.7, "centre_eV": -3.55, "lower_mark_eV": -4.8, "upper_mark_eV": -1.5}}, "shares_within_0.3_eV_of_the_valence_band_top_percent": {"Cu 3d": 79, "Cl 3p": 17, "Ag 4d": 2, "the rest": 2}, "shares_within_0.3_eV_of_the_conduction_band_bottom_percent": {"Cl 3p": 10, "Cu 3d": 1, "the rest": 89}, "shares_of_the_highest_filled_state_percent": {"Cu 3d": 76, "Cl 3p": 20, "Ag 4d": 2, "the rest": 2}, "shares_of_the_lowest_empty_state_percent": {"Cl 3p": 7, "Cu 3d": 1, "the rest": 92}}, "structure": {"origin_choice": 2, "cell": {"a": 5.609, "b": 13.975, "c": 24.323}, "sites": [["Cs", "16g", 0.125, 0.125, 0.3007], ["Ag", "8a", 0.125, 0.125, 0.125], ["Cu", "8b", 0.125, 0.125, 0.625], ["Cl", "32h", 0.0991, 0.2679, 0.819]], "relaxed_in": "r²SCAN+rVV10", "starting_structure": "a calculated one from the Alexandria database"}, "ground_state": {"method": "r²SCAN+rVV10", "program": "our DFT code", "energy_above_hull_meV_per_atom": 47, "magnetic_order": "none"}, "notes_on_the_results": {"notes": ["The highest energy at which Cs 5p holds most of the states is −8.22 eV, and the next band begins 2.65 eV above that.", "The rest of the states lies in shells that aren't named, such as most elements' outer s, or in no orbital, as between the atoms. At the conduction-band bottom it is so large that the named shells are a poor description. Most metals' empty p shells aren't projected on, so their neighbours' counts and shares take in part of that weight."]}, "run_times": {"this_property": ["Our DFT code, r²SCAN+rVV10 single point with density of states (16 atoms, 5×5×5 k-mesh, 11×11×11 k-mesh for the density of states): 83 s on 16 vCPUs (Intel Xeon)."]}}